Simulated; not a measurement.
{"formula": "Ca3Si3O8(OH)2", "space_group": "P-1", "property": "point defect", "of": {"defect": "Si vacancy", "site_is_one_of": [["Si", "2i", 0.2705, 0.8023, 0.3759], ["Si", "2i", 0.2762, 0.304, 0.0489], ["Si", "2i", 0.3289, 0.6239, 0.661]]}, "method": {"name": "r²SCAN supercell at one k-point, searched from several starting structures in PBEsol, corrected for its size, and set against HSE06's band edges", "program": "VASP 6.6.1, with our DFT code for the band edges and the permittivity, and pydefect 0.10.1 for the correction"}, "notes": ["Charges from +2 to −4 were calculated, in a supercell of 108 atoms whose images lie 10.1 Å apart. There, at one mean-value k-point, away from Γ, VASP relaxed 58 defect structures with PBEsol, and then, with r²SCAN, the best at each charge that the defect held. A relaxation stops, often at its first step in the second functional, once it is predicted to gain under 4 meV more in the first or 8 meV in the second, and that gain is counted. One that runs out of steps may have up to 50 meV left. The size correction (after Kumagai and Oba) uses a static permittivity of 7.1 to 8.1 by axis.", "Only the nearest neighbours are listed, so longer bonds may be left out.", "The remaining notes are on the crystal's structure and ground state.", "The gap in r²SCAN is typically 20 to 30% too narrow, by our tests."], "caution": "Some of these results are doubtful; see the notes after them.", "values": {"stable_charges": null, "transition_levels": null, "formation_energy_with_fermi_level_at_valence_band_top_eV": null, "formation_energy_with_fermi_level_in_mid_gap_eV": null}, "structure": {"cell": {"a": 6.805, "b": 6.953, "c": 9.473, "alpha": 95.74, "beta": 108.68, "gamma": 95}, "sites": [["Ca", "2i", 0.1825, 0.2792, 0.3446], ["Ca", "2i", 0.2427, 0.096, 0.6801], ["Ca", "2i", 0.2676, 0.847, 0.0082], ["H", "2i", 0.0211, 0.4006, 0.6538], ["H", "2i", 0.0862, 0.4694, 0.8796], ["Si", "2i", 0.2705, 0.8023, 0.3759], ["Si", "2i", 0.2762, 0.304, 0.0489], ["Si", "2i", 0.3289, 0.6239, 0.661], ["O", "2i", 0.089, 0.1919, 0.0884], ["O", "2i", 0.0899, 0.6079, 0.2947], ["O", "2i", 0.1477, 0.9748, 0.4193], ["O", "2i", 0.1972, 0.7697, 0.7254], ["O", "2i", 0.2061, 0.4079, 0.5926], ["O", "2i", 0.2118, 0.5008, 0.9693], ["O", "2i", 0.3661, 0.1594, 0.9481], ["O", "2i", 0.4015, 0.8559, 0.2706], ["O", "2i", 0.4136, 0.7212, 0.5323], ["O", "2i", 0.4466, 0.3949, 0.2136]], "relaxed_in": "r²SCAN", "starting_structure": "a measured one from the Crystallography Open Database"}, "ground_state": {"method": "r²SCAN", "program": "our DFT code", "energy_above_hull_meV_per_atom": 0, "magnetic_order": "none"}, "notes_on_the_results": {"notes": ["The band edges are HSE06's, by our DFT code, 6.6 eV apart. Aligned by the mean electrostatic potential, HSE06's valence-band top lies 0.81 eV below r²SCAN's, and its conduction-band bottom 0.30 eV above r²SCAN's, whose gap is 5.52 eV with the supercell's settings. Unless it is said below, a deep level stays put while those edges move, so its depth changes by that edge's shift.", "The defect's levels aren't settled, since at a charge of 0 and −1 a run didn't finish or didn't settle.", "The study goes on without counting those runs of the defect, so none of the numbers below is settled. As the Fermi level rises through the gap, the defect's charge goes from +2 to +1, then 0, then −1, then −2, then −3, then −4. (+2/+1) lies 0.19 eV above the valence-band top and 6.44 eV below the conduction-band bottom. (+1/0) lies 1.57 eV above the valence-band top and 5.06 eV below the conduction-band bottom. (0/−1) lies 1.81 eV above the valence-band top and 4.82 eV below the conduction-band bottom. (−1/−2) lies 2.76 eV above the valence-band top and 3.87 eV below the conduction-band bottom. (−2/−3) lies 3.66 eV above the valence-band top and 2.97 eV below the conduction-band bottom. (−3/−4) lies 4.38 eV above the valence-band top and 2.25 eV below the conduction-band bottom.", "At a charge of −4, one H atom nearby moves 2.0 Å, into the empty site, and then has 1 O at 0.99 Å. At a charge of −3, with one unpaired electron and 80% of the atoms' spin on one O, one H atom nearby moves 2.0 Å, into the empty site, and then has 1 O at 0.98 Å. At a charge of −2, one H atom nearby moves 2.0 Å, into the empty site, and then has 1 O at 0.97 Å, and two O have formed a bond of 1.49 Å. At a charge of −1, with one unpaired electron and 86% of the atoms' spin on two O, one H atom nearby moves 2.2 Å, into the empty site, and then has 1 O at 0.97 Å, and two O have formed a bond of 1.34 Å. At a charge of 0, one O atom nearby moves 1.5 Å, into the empty site, and then has 2 O at 1.42 to 1.48 Å, while one other O atom moves 0.9 Å away from the site.", "Formation energy, not settled: 3.83 eV with the Fermi level in mid-gap (4.13 eV at the valence-band top and −8.02 eV at the conduction-band bottom), under the conditions of growth that favour the defect most, with a chemical potential, counted from the element at 0 K, of −7.14 eV for Si, in equilibrium with O₂ gas at 1000 K and 1 bar, solid CaSiO₃ from the Materials Project and solid Ca₃Si₂O₆(OH)₂·2H₂O from the Materials Project. Under the conditions that favour it least, it costs 1.56 eV more. Where the energy is below zero, the defect would form until it had moved the Fermi level.", "At a charge of −3 the defect can capture a hole from the valence-band top, which frees 3.66 eV. Its luminescence isn't settled, since its levels aren't, so these numbers are only for information. The atoms then move, by 6.2 amu^½ Å in mass-weighted distance, and give 2.47 eV to phonons, so the emission peaks at 1.19 eV. Of that relaxation, 0.47 eV is the correction for the cell's size, mostly for the ions' polarisation beyond it. The motion and its forces are only those within the cell. By the forces that set off that motion, the phonons' mean energy is 27 meV, and so the Huang–Rhys factor is 91. That makes the band 0.61 eV wide at half its height in the cold, and 0.88 eV at 300 K. The two states' parabolas cross 0.14 eV up, which is the classical barrier to capture without light. Any error in HSE06's gap passes into these energies.", "At a charge of +2, +1, 0 and −1 at least one starting structure didn't settle, or rearranged the whole cell, and is left out. It didn't settle on every site, so a lower one may have been missed. At a charge of −2 or above, the vacancy's holes can bond the anions around it in many ways. So further starting structures brought those anions together, or moved one towards the empty site. The most promising new structures, if any, were also relaxed in r²SCAN, and count where it finds them clearly lower. A still lower one isn't ruled out. That near the valence-band top, and at so high a charge, (+2/+1) may not lie in the gap at all, given the error of the correction for the cell's size."], "on_the_method": {"known_error": "This sort of defect wasn't checked systematically, but donors' levels deeper than 0.1 eV were 0.4 eV from measured ones on average, and anion vacancies' 0.6 eV; formation energies were 0.5 eV off for Schottky and Frenkel pairs, nearly all in halides, and a like calculation of neutral oxygen vacancies was 0.8 eV off."}}, "run_times": {"this_property": ["Our DFT code, r²SCAN single point (36 atoms, 24 k-points): 10 s on 16 vCPUs (AMD EPYC).", "Our DFT code, HSE06 single point (36 atoms, 12 k-points): 99 s on 16 vCPUs (Intel Xeon).", "Our DFT code, r²SCAN single point with band energies (36 atoms, 60 k-points, bands at 4 k-points): 14 s on 16 vCPUs (AMD EPYC).", "Our DFT code, r²SCAN DFPT Γ-point phonons, permittivity and Born charges with their ground state (36 atoms, 24 k-points, further k-points of its own for the field's response): 2.1 min on 16 vCPUs (Intel Xeon).", "pydefect, finite-size charge corrections, 44 runs: 2 to 4 s each on 4 vCPUs, summing to 1.8 min.", "Its runs, timed or not, include those on the perfect crystal, and any on an element, but not those behind its hull of competing phases."]}}